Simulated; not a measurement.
{"formula": "KTcCl3", "space_group": "C2/c", "property": "electric field gradients and quadrupole couplings", "method": {"name": "r²SCAN+rVV10", "program": "dft", "known_error": "In our tests on 74 crystals, 83 quadrupole couplings of various elements lay typically 10% from the measured ones, and within 25% four times in five, though small ones can be far off."}, "notes": ["The gradients are for atoms at rest. Vzz is the tensor's principal value of largest size. A coupling is the size of eQVzz/h, for the isotope's tabulated quadrupole moment Q (Stone, IAEA, INDC(NDS)-0833, 2021). A site's number counts its element's sites in the structure's order.", "The remaining notes are on the crystal's structure and ground state.", "The gap of a halide in r²SCAN+rVV10 is typically 25 to 35% too narrow, by our tests."], "caution": "Some of these results are doubtful; see the notes after them.", "structure": {"cell": {"a": 8.258, "b": 13.81, "c": 8.631, "beta": 93.27}, "sites": [["K", "8f", 0.0433, 0.1658, 0.4901], ["Tc", "8f", 0.0921, 0.4498, 0.1761], ["Cl", "8f", 0.053, 0.3916, 0.5578], ["Cl", "8f", 0.1837, 0.0169, 0.1711], ["Cl", "8f", 0.221, 0.2938, 0.2082]], "relaxed_in": "r²SCAN+rVV10", "starting_structure": "a calculated one from the Materials Project"}, "values": {"sites": {"K": {"Vzz_1e21_V_per_m2": 1.23, "asymmetry": 1.0, "isotope": "39K", "quadrupole_coupling_size_MHz": 1.79, "highest_NQR_line_MHz": 1.03}, "Tc": {"Vzz_1e21_V_per_m2": 38.1, "asymmetry": 0.03, "isotope": "99Tc", "quadrupole_coupling_size_MHz": 119, "highest_NQR_line_MHz": 19.8}, "Cl1": {"Vzz_1e21_V_per_m2": -11.0, "asymmetry": 0.47, "Vzz_axis": "at 89° to its shortest bond (to Tc)", "isotope": "35Cl", "quadrupole_coupling_size_MHz": 21.7, "highest_NQR_line_MHz": 11.3}, "Cl2": {"Vzz_1e21_V_per_m2": 13.0, "asymmetry": 0.37, "Vzz_axis": "towards a neighbouring Tc", "isotope": "35Cl", "quadrupole_coupling_size_MHz": 25.7, "highest_NQR_line_MHz": 13.1}, "Cl3": {"Vzz_1e21_V_per_m2": 11.9, "asymmetry": 0.41, "Vzz_axis": "towards a neighbouring Tc", "isotope": "35Cl", "quadrupole_coupling_size_MHz": 23.5, "highest_NQR_line_MHz": 12.0}}}, "ground_state": {"method": "r²SCAN+rVV10", "program": "dft", "energy_above_hull_meV_per_atom": 57, "magnetic_order": "none"}, "notes_on_the_results": {"notes": ["By Löwdin's projections, Cl1's p orbital along the axis of Vzz holds 1.93 electrons, and the two across it 1.74 each on average; Cl2's p orbital along the axis of Vzz holds 1.71 electrons, and the two across it 1.94 each on average; Cl3's p orbital along the axis of Vzz holds 1.71 electrons, and the two across it 1.94 each on average. These counts move charge from anions to cations, so they compare only between sites with like neighbours, and to about 0.03 electron. In our tests such counts followed large changes of a gradient, but not always those of about 10%.", "Where the asymmetry is near 1, Vzz's sign and axis say little.", "The remaining notes are on the crystal's structure and ground state.", "The crystal's relaxation began in space group Cc with 20 atoms in the primitive cell, and ended within 0.03 Å of the higher symmetry of space group C2/c."]}, "run_times": {"this_property": ["r²SCAN+rVV10 single point with electric field gradients (20 atoms, 96 k-points): 35 s on 16 vCPUs (AMD EPYC).", "r²SCAN+rVV10 single point (20 atoms, 96 k-points): 39 s on 16 vCPUs (AMD EPYC).", "Together these used 20 vCPU-minutes."]}}